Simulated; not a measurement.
{"formula": "YAuAl3", "space_group": "I4mm", "property": "optical response and colour of a metal", "method": {"name": "r²SCAN", "program": "dft", "known_error": "In our tests on 21 metals, its reflectance near 633 nm missed the measured one by 4 percentage points in the median, but by 19 to 28 in copper, TiN and AuAl₂, and in an earlier test by 38 in VN."}, "notes": ["The spectrum is that of independent particles, without local fields or spin–orbit coupling. The free electrons' damping isn't calculated, but taken as 0.1 eV. The transitions between bands are smeared by 0.1 eV, and their lifetimes, which would smooth peaks and dips, are left out.", "A reflectance is a flat surface's at normal incidence, and the colour is that of its mirror reflection in daylight. They and ε are means over polarisations. The film is free-standing and has that mean ε, and the sunlight is AM1.5G. The sphere is far smaller than the wavelength, and a value for a range is a mean over photon energy.", "r²SCAN puts the filled d bands of Au too high, so any transitions from them begin too low, in a true metal by some tenths of an eV.", "The lowest plasmon is taken as the first energy at which ε₁ rises through zero with an ε₂ under 2, or under 5 if that zero is sharp. The strongest peak of energy loss can lie far higher. Over 8 eV ε₁ often grazes zero, so the plasmon can be many eV wide, and another zero could have counted. Its energy hasn't been tested against measurement."], "structure": {"cell": {"a": 4.183, "c": 11.106}, "sites": [["Y", "2a", 0, 0, 0], ["Au", "2a", 0, 0, 0.371], ["Al", "2a", 0, 0, 0.5913], ["Al", "4b", 0, 0.5, 0.24]], "relaxed_in": "r²SCAN", "starting_structure": "a calculated one, made by putting other elements into a structure from the Materials Project or the Crystallography Open Database and relaxing it with the learned potential PET-OMat"}, "values": {"unscreened_plasma_energy_of_free_electrons_eV": 4.27, "least_unscreened_plasma_energy_over_polarisations_eV": 3.53, "polarisation_of_plasmon_and_onset": "across c", "lowest_plasmon_eV": 14.03, "interband_onset_eV": null, "reflectance_percent": {"450 nm": 57, "550 nm": 58, "633 nm": 59, "650 nm": 59}, "permittivity_at_633_nm": {"ε1": -1.7, "ε2": 27}, "interband_ε2": {"0.5 eV": 12, "0.75 eV": 58, "1 eV": 34, "1.25 eV": 30, "1.5 eV": 35, "2 eV": 26, "3 eV": 18, "5 eV": 6.5}, "plasmonic_quality_−ε1/ε2_at_633_nm": 0.06, "colour_CIELAB": {"L*": 81, "a*": 0, "b*": 1, "C*": 1}, "sunlight_absorbed_by_an_opaque_piece_percent": 40, "daylight_through_a_10_nm_film_percent": 18, "width_of_hyperbolic_range_eV": 0.0, "absorption_of_a_small_sphere_in_water_um2_per_um3": {"400 to 700 nm": 12, "700 to 1350 nm": 4.1}, "mean_interband_ε2_from_800_to_2500_nm": 35}, "ground_state": {"method": "r²SCAN", "program": "dft", "energy_above_hull_meV_per_atom": 0, "magnetic_order": "none"}, "notes_on_the_results": {"notes": ["The free electrons' plasma energy is 4.27 eV (4.6 across c and 3.5 along c). The plasmon is given for light polarised across c, where the crystal conducts best. That polarisation's ε₁ first rises through zero at 0.62 eV, but with an ε₂ of 22 that is too damped to count as a plasmon. The lowest zero that is sharp, or has little loss, is the plasmon at 14.03 eV.", "Up to 8 eV, the mean ε₂ of the transitions between bands has a local peak of 60 at 0.8 eV. For light polarised across c, the ε₂ of the transitions between bands is already over 1 at 0.3 eV, the lowest energy that is looked at, so no onset is given. A clear window, in which it stays under 1 just above the plasmon, is looked for only where the plasmon lies under 5 eV.", "At 633 nm, by axis, ε is −3.2 + 29i across c and 1.2 + 22i along c. Depending on the polarisation, it reflects 62% across c and 54% along c, a contrast of 8 points.", "The absorption of a small sphere of it in water has no strong, clear peak between 0.5 and 5 eV, but rises to 73 μm² per μm³ by 5 eV. The sphere's plasmon needs ε₁ near −3.5 and a small ε₂.", "From 1.76 eV to 2.91 eV, ε₁ is negative for one polarisation and positive for another, and that is the widest of several such stretches. But to count as hyperbolic it has to be larger in size than ε₂ in both, and no such range is 0.05 eV wide. Within that stretch it comes nearest at 2.44 eV, where ε is −5.0 + 21i across c and 2.1 + 20i along c."]}, "run_times": {"this_property": ["r²SCAN single point with independent-particle optics (5 atoms, 800 k-points, 34 empty bands): 5.0 min on 4 vCPUs (AMD EPYC)."]}}